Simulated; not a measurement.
{"formula": "Ca2AgAu3Zn4", "space_group": "P-4m2", "property": "Mössbauer parameters", "of": {"nucleus": "197Au"}, "method": {"name": "r²SCAN", "program": "dft", "known_error": "Those of linear gold(I) were 11 to 38% too small, and those of square-planar gold(III) up to 1.9 mm/s off, most of all where the measured one is near zero."}, "notes": ["Spin–orbit coupling is left out, which can move the gradients at and beside Au. In our tests it moved some heavy elements' by next to nothing, and Bi's in Bi₂Se₃ by over half.", "The line was fitted to shifts from −1.47 to +2.45 mm/s, so one outside that range may be further off."], "caution": "Some of these results are doubtful; see the notes after them.", "structure": {"cell": {"a": 4.179, "c": 11.372}, "sites": [["Ca", "2g", 0, 0.5, 0.2539], ["Ag", "1a", 0, 0, 0], ["Au", "1b", 0.5, 0.5, 0], ["Au", "2g", 0, 0.5, 0.6404], ["Zn", "1c", 0.5, 0.5, 0.5], ["Zn", "1d", 0, 0, 0.5], ["Zn", "2g", 0, 0.5, 0.8626]], "relaxed_in": "r²SCAN", "starting_structure": "a calculated one from the Alexandria database"}, "values": {"sites": {"Au1": {"isomer_shift_mm_per_s": null, "quadrupole_splitting_mm_per_s": null}, "Au2": {"isomer_shift_mm_per_s": null, "quadrupole_splitting_mm_per_s": -1.42, "Vzz_1e21_V_per_m2": -13.4, "asymmetry": 0.05, "Vzz_axis": "along c (towards a neighbouring Zn)"}}}, "ground_state": {"method": "r²SCAN", "program": "dft", "energy_above_hull_meV_per_atom": 26, "magnetic_order": "none"}, "notes_on_the_results": {"notes": ["The parameters are for atoms at rest. Velocities are for the γ ray of 77.3 keV. The splitting has the sign of eQVzz, for the ground level's tabulated quadrupole moment Q of +547 mb (Stone, IAEA, INDC(NDS)-0833, 2021). A site's number counts its element's sites in the structure's order.", "At Au1 the isomer shift comes out as +3.81 mm/s.", "At Au1 the calculation gives a quadrupole splitting of +0.02 mm/s, from Vzz = +0.172 along c and η = 0 (a coarser mesh of k-points changes it by 0.03 mm/s), with Vzz in 10²¹ V/m². The mesh changes the quadrupole splitting by more than its size, so it isn't given as a value.", "At Au2 the isomer shift comes out as +5.57 mm/s.", "By Löwdin's projections in the DFT code, Au1's d orbitals hold 9.77 electrons, and dxy + dx²−y² − (dxz + dyz)/2 − dz² is 0.00, with z along the axis of Vzz; Au2's d orbitals hold 9.75 electrons, and dxy + dx²−y² − (dxz + dyz)/2 − dz² is +0.01, with z along the axis of Vzz. These counts move charge from anions to cations, so they compare only between sites with like neighbours, and to about 0.03 electron. A positive imbalance makes Vzz more positive, but uneven p orbitals, which aren't counted, often outweigh it.", "The isomer shift is against a source in Pt, from the density at the nucleus by a straight line that is fitted to the measured shifts of 12 sites. It misses those by nearly a fifth of their range, so the shift isn't given as a value."]}, "run_times": {"this_property": ["r²SCAN single point with electric field gradients (10 atoms, 1,960 k-points): 2.5 min on 4 vCPUs (Intel Xeon).", "r²SCAN single point with electric field gradients on a coarser k-mesh as a check (10 atoms, 968 k-points): 51 s on 4 vCPUs (Intel Xeon).", "r²SCAN single point (10 atoms, 432 k-points): 49 s on 4 vCPUs (AMD EPYC).", "Together these used 16 vCPU-minutes."]}}